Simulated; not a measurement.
{"formula": "NaPb2ScO6", "space_group": "R3", "property": "spin–orbit splittings at the band edges", "method": {"name": "r²SCAN with spin–orbit coupling", "program": "dft", "known_error": "In our tests on 11 semiconductors with no atom heavier than tellurium, r²SCAN's split-off energies were typically 5% under the measured ones (in Carrier and Wei, arXiv:cond-mat/0403409), while its gaps are usually too narrow, and its spin splittings have had only one test against measurement (Sakano et al., arXiv:1205.3005)."}, "notes": ["The bands, and so the gap, were made self-consistent with spin–orbit coupling, with no atom moved.", "Coordinates of k are in the reciprocal axes of the conventional cell.", "The remaining notes are on the crystal's structure and ground state.", "The gap in r²SCAN is typically 20 to 30% too narrow, by our tests."], "structure": {"cell": {"a": 5.586, "c": 14.742}, "sites": [["Na", "3a", 0, 0, 0], ["Pb", "3a", 0, 0, 0.2184], ["Pb", "3a", 0, 0, 0.7211], ["Sc", "3a", 0, 0, 0.5104], ["O", "9b", 0.0024, 0.3141, 0.1195], ["O", "9b", 0.0682, 0.6932, 0.2784]], "relaxed_in": "r²SCAN", "starting_structure": "a calculated one from the Alexandria database"}, "values": {"r²SCAN_gap_without_the_coupling_eV": 1.31, "r²SCAN_gap_with_the_coupling_eV": 1.32, "valence_top_at": "near k = (0.58, −0.35, 1.12)", "conduction_bottom_at": "Γ", "valence_spin_splitting_meV": 15, "conduction_spin_splitting_meV": 0, "conduction_spin_splitting_coefficient_α_eV_Å": 0.05}, "ground_state": {"method": "r²SCAN", "program": "dft", "energy_above_hull_meV_per_atom": 32, "magnetic_order": "none"}, "notes_on_the_results": {"notes": ["Without the coupling, neither edge is a threefold level that lies clear of the other bands, so no split-off energy is given.", "Spins at the valence edge: the band's two branches lie 15 meV apart. The edge is a valley away from the k-points at which time reversal makes them meet, so it has no linear coefficient.", "Spins at the conduction edge: the band's two branches lie within 1 meV of each other. Near Γ they part by 2αk, with a linear coefficient α of 0.05 eV Å across [0 0 1] and next to nothing along it. The spins mix Rashba's pattern with a radial one. Their component along any one axis makes up at most 50% of their squared length, with each direction of k weighted by its splitting squared. Rashba's pattern makes up 83% of the spins' squared length, with the same weights."]}, "run_times": {"this_property": ["r²SCAN+SOC single point with band energies (10 atoms, 4×4×4 k-mesh, with a search for the band edges over many further k-points): 13 s on 16 vCPUs (Intel Xeon)."]}}